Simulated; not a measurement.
{"formula": "ZrNbNiP", "space_group": "P2_1/m", "property": "Bader charges", "method": {"name": "r²SCAN, with Bader's analysis of the density", "program": "our DFT code", "known_error": "In our tests on over 100 crystals, our DFT code's and VASP's mean charges of an element differed by 0.01 e in the median, and by about 0.3 e at most, in perchlorates, where our DFT code's match a calculation with all the electrons."}, "notes": ["A Bader charge is not an oxidation state: in a salt it's usually smaller, and in an alloy it also counts how the atoms share the space.", "Our own script averages the atoms' charges, and gives any maximum of the density on a bond between two like atoms of a non-metal or metalloid to those atoms.", "Electrons between the atoms, as in an electride, count as an atom's unless the density has a maximum there."], "values": {"mean_charges_e": {"Zr": 1.49, "Nb": 1.03, "Ni": -1.02, "P": -1.49}, "mean_basin_volumes_Å3": {"Zr": 14.1, "Nb": 15.2, "Ni": 14.7, "P": 18.1}}, "structure": {"cell": {"a": 5.147, "b": 3.567, "c": 7.217, "beta": 110.41}, "sites": [["Zr", "2e", 0.2031, 0.25, 0.4197], ["Nb", "2e", 0.2006, 0.25, 0.9269], ["Ni", "2e", 0.6399, 0.25, 0.7987], ["P", "2e", 0.6408, 0.25, 0.277]], "relaxed_in": "r²SCAN", "starting_structure": "a calculated one from the Open Quantum Materials Database"}, "ground_state": {"method": "r²SCAN", "program": "our DFT code", "energy_above_hull_meV_per_atom": 54, "magnetic_order": "none"}, "run_times": {"this_property": ["Our DFT code, r²SCAN single point with Bader charges (8 atoms, 672 k-points): 16 s on 16 vCPUs (AMD EPYC)."]}}